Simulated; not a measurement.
{"formula": "BaSn2Sb2", "space_group": "R-3m", "property": "Mössbauer parameters", "of": {"nucleus": "121Sb"}, "method": {"name": "r²SCAN+rVV10", "program": "dft", "known_error": "In our tests its isomer shifts missed 16 measured ones by 0.5 mm/s on average, and its quadrupole couplings missed 83 measured ones of various elements, three of them Sb's, by 10% in the median."}, "notes": ["The parameters are for atoms at rest. Velocities are for the γ ray of 37.13 keV. The coupling is eQVzz, for the ground level's tabulated quadrupole moment Q of −543 mb (Stone, IAEA, INDC(NDS)-0833, 2021).", "The isomer shift is against InSb, from the density at the nucleus by a straight line that is fitted to the measured shifts of 16 sites. In our tests that line put InSb itself at +0.47 mm/s, and not at zero. How well it ranks similar crystals hasn't been tested.", "Spin–orbit coupling is left out, which can move the gradients at and beside Sn and Sb. In our tests it moved some heavy elements' by next to nothing, and Bi's in Bi₂Se₃ by over half."], "caution": "The crystal's structure or ground state is in some doubt; see the notes after the results.", "structure": {"cell": {"a": 4.543, "c": 28.49}, "sites": [["Ba", "3a", 0, 0, 0], ["Sn", "6c", 0, 0, 0.204], ["Sb", "6c", 0, 0, 0.4131]], "relaxed_in": "r²SCAN+rVV10", "starting_structure": "a calculated one from the Alexandria database"}, "values": {"sites": {"Sb": {"isomer_shift_mm_per_s": 0.16, "quadrupole_coupling_mm_per_s": 4.76, "Vzz_1e21_V_per_m2": -10.9, "asymmetry": 0, "Vzz_axis": "along c"}}}, "ground_state": {"method": "r²SCAN+rVV10", "program": "dft", "energy_above_hull_meV_per_atom": 2, "magnetic_order": "none"}, "notes_on_the_results": {"notes": ["By Löwdin's projections, Sb's valence shell holds 1.56 s and 3.61 p electrons, of which the p orbital along the axis of Vzz holds 1.28 electrons, and the two across it 1.17 each on average. These counts move charge from anions to cations, so they compare only between sites with like neighbours, and to about 0.03 electron. In our tests an imbalance of under 0.2 electron followed the gradient poorly. In a few test crystals an s electron was worth about −19 mm/s of shift, and a p electron +1.", "The remaining notes are on the crystal's structure and ground state.", "The ground state's bands, in r²SCAN+rVV10, touch or overlap only slightly, and that functional can close a real gap."]}, "run_times": {"this_property": ["r²SCAN+rVV10 single point with electric field gradients, 2 runs (5 atoms): 8 s (1,323 k-points) and 12 s (2,700 k-points) on 16 vCPUs (AMD EPYC).", "r²SCAN+rVV10 single point (5 atoms, 578 k-points): 18 s on 4 vCPUs (AMD EPYC).", "Together these used 6.5 vCPU-minutes."]}}